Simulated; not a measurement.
{"formula": "Ta6Rh5Pd", "space_group": "Immm", "property": "optical response and colour of a metal", "method": {"name": "r²SCAN", "program": "dft", "known_error": "In our tests on 21 metals, its reflectance near 633 nm missed the measured one by 4 percentage points in the median, but by 19 to 28 in copper, TiN and AuAl₂, and in an earlier test by 38 in VN."}, "notes": ["The spectrum is that of independent particles, without local fields or spin–orbit coupling. The free electrons' damping isn't calculated, but taken as 0.1 eV. The transitions between bands are smeared by 0.1 eV, and their lifetimes, which would smooth peaks and dips, are left out.", "A reflectance is a flat surface's at normal incidence, and the colour is that of its mirror reflection in daylight. They and ε are means over polarisations. The film is free-standing and has that mean ε, and the sunlight is AM1.5G. The sphere is far smaller than the wavelength, and a value for a range is a mean over photon energy. The dip is the lowest clear local minimum from 390 to 750 nm, and its place is only rough.", "The lowest plasmon is taken as the first energy at which ε₁ rises through zero with an ε₂ under 2, or under 5 if that zero is sharp. The strongest peak of energy loss can lie far higher. Over 8 eV ε₁ often grazes zero, so the plasmon can be many eV wide, and another zero could have counted. Its energy hasn't been tested against measurement."], "structure": {"cell": {"a": 4.022, "b": 7.757, "c": 12.051}, "sites": [["Ta", "4g", 0, 0.245, 0], ["Ta", "8l", 0, 0.2527, 0.3323], ["Rh", "2b", 0, 0.5, 0.5], ["Rh", "4i", 0, 0, 0.1679], ["Rh", "4j", 0.5, 0, 0.3356], ["Pd", "2c", 0.5, 0.5, 0]], "relaxed_in": "r²SCAN", "starting_structure": "a calculated one from the Alexandria database"}, "values": {"unscreened_plasma_energy_of_free_electrons_eV": 6.38, "least_unscreened_plasma_energy_over_polarisations_eV": 6.2, "polarisation_of_plasmon_and_onset": "none, as they are those of the mean ε", "lowest_plasmon_eV": 23.09, "interband_onset_eV": null, "reflectance_percent": {"450 nm": 56, "550 nm": 60, "633 nm": 57, "650 nm": 56}, "permittivity_at_633_nm": {"ε1": 2.1, "ε2": 30}, "dip_in_reflectance": {"wavelength_nm": 700, "reflectance_percent": 54}, "interband_ε2": {"0.5 eV": 52, "0.75 eV": 30, "1 eV": 25, "1.25 eV": 22, "1.5 eV": 20, "2 eV": 29, "3 eV": 17, "5 eV": 13}, "colour_CIELAB": {"L*": 82, "a*": -3, "b*": 3, "C*": 4}, "sunlight_absorbed_by_an_opaque_piece_percent": 35, "daylight_through_a_10_nm_film_percent": 15, "width_of_hyperbolic_range_eV": 0.0, "absorption_of_a_small_sphere_in_water_um2_per_um3": {"400 to 700 nm": 12, "700 to 1350 nm": 5.5}, "mean_interband_ε2_from_800_to_2500_nm": 27}, "ground_state": {"method": "r²SCAN", "program": "dft", "energy_above_hull_meV_per_atom": 35, "magnetic_order": "none"}, "notes_on_the_results": {"notes": ["The free electrons' plasma energy is 6.38 eV (6.7 along a, 6.2 along b and 6.2 along c). The mean ε₁ first rises through zero at 1.59 eV, but with an ε₂ of 22 that is too damped to count as a plasmon. The lowest zero that is sharp, or has little loss, is the plasmon at 23.09 eV.", "Up to 8 eV, the mean ε₂ of the transitions between bands has a local peak of 29 at 2.0 eV. It is already over 1 at 0.3 eV, the lowest energy that is looked at, so no onset is given. A clear window, in which it stays under 1 just above the plasmon, is looked for only where the plasmon lies under 5 eV.", "At 633 nm, by axis, ε is 0.82 + 37i along a, 3.6 + 16i along b and 1.9 + 36i along c. Depending on the polarisation, it reflects 63% along a, 47% along b and 62% along c, a contrast of 16 points.", "The absorption of a small sphere of it in water has no strong, clear peak between 0.5 and 5 eV, but rises to 41 μm² per μm³ by 5 eV. The sphere's plasmon needs ε₁ near −3.5 and a small ε₂.", "From 1.98 eV to 5.17 eV, ε₁ is negative for one polarisation and positive for another, and that is the widest of several such stretches. But to count as hyperbolic it has to be larger in size than ε₂ in both, and no such range is 0.05 eV wide. Within that stretch it comes nearest at 4.00 eV, where ε is −3.7 + 13i along a, 4.4 + 13i along b and −3.2 + 13i along c."]}, "run_times": {"this_property": ["r²SCAN single point with independent-particle optics (12 atoms, 324 k-points, 162-point k-mesh for the optics, 211 bands, k·p interpolation between the k-points): 3.8 min on 4 vCPUs (AMD EPYC)."]}}